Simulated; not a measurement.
{"formula": "Ni2CoCl6", "space_group": "C2/m", "property": "Bader charges", "method": {"name": "r²SCAN+U+rVV10 (U = 2.4 eV on Ni and 2.3 eV on Co), with Bader's analysis of the density", "program": "our DFT code", "known_error": "In our tests on over 100 crystals, our DFT code's and VASP's mean charges of an element differed by 0.01 e in the median, and by about 0.3 e at most, in perchlorates, where our DFT code's match a calculation with all the electrons."}, "notes": ["A Bader charge is not an oxidation state: in a salt it's usually smaller, and in an alloy it also counts how the atoms share the space.", "Our own script averages the atoms' charges, and gives any maximum of the density on a bond between two like atoms of a non-metal or metalloid to those atoms.", "The remaining notes are on the crystal's structure and ground state.", "In our tests on five chlorides and bromides, the gap in r²SCAN with a U was up to 1.5 eV too narrow.", "r²SCAN+U+rVV10 can choose the wrong magnetic order, or give one to a crystal that really has none."], "values": {"mean_charges_e": {"Ni": 1.16, "Co": 1.26, "Cl": -0.6}, "mean_basin_volumes_Å3": {"Ni": 10.0, "Co": 10.3, "Cl": 25.3}}, "structure": {"cell": {"a": 12.974, "b": 3.494, "c": 8.344, "beta": 105.53}, "sites": [["Ni", "4i", 0.3326, 0, 0.6649], ["Co", "2a", 0, 0, 0], ["Cl", "4i", 0.0357, 0, 0.3033], ["Cl", "4i", 0.2993, 0, 0.3675], ["Cl", "4i", 0.365, 0, 0.9626]], "relaxed_in": "r²SCAN+U+rVV10 (U = 2.4 eV on Ni and 2.3 eV on Co)", "starting_structure": "a calculated one from the Alexandria database"}, "ground_state": {"method": "r²SCAN+U+rVV10", "program": "our DFT code", "energy_above_hull_meV_per_atom": 1, "magnetic_order": "antiferromagnetic"}, "run_times": {"this_property": ["Our DFT code, r²SCAN+U+rVV10 single point with Bader charges (18 atoms, 135 k-points, spin-polarised): 55 s on 16 vCPUs (Intel Xeon)."]}}